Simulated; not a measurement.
{"formula": "ZnMnTeO6", "space_group": "P-31c", "property": "dielectric response", "method": {"name": "r²SCAN+U (U = 1.7 eV on Mn) finite displacements for the vibrations and the Born charges, by forces and Berry phases, and HSE06 perturbation theory for the electronic permittivity, at 0 K, in its magnetic order and averaged over that order's domains", "program": "dft", "known_error": "In our tests of this method on magnetic insulators in which HSE06 gave a value, most of them with a U, the electronic permittivity was typically 5% from the measured one (12 crystals, whose mean errors reached 10%), and the static one typically 7% (15, many measured at room temperature, whose mean errors reached 21%)."}, "notes": ["Perturbation theory here doesn't take r²SCAN with spin, so the electronic permittivity is HSE06's, on the same structure.", "The indices and the reflectance, at normal incidence, hold well below the gap and above the vibrations, and the polarisability is by Clausius and Mossotti's relation. A single permittivity is a mean over directions, and the single index and the reflectance follow from the mean electronic permittivity. The principal indices are listed lowest first, and the birefringence is their spread.", "Tensors have x along a and y in the plane of a and b, and a Born tensor is that of the atom at its site's listed position, with a row for each direction of the field.", "The listed frequencies are harmonic, at Γ and transverse, with each degenerate set given once. Stability away from Γ wasn't calculated.", "The values leave out spin–orbit coupling.", "The remaining notes are on the crystal's structure and ground state.", "In our tests on oxides, the gap in r²SCAN with a U missed measured ones by 0.5 eV on average, and was about as often too wide as too narrow.", "r²SCAN+U can choose the wrong magnetic order, or give one to a crystal that really has none."], "values": {"static_permittivity": 13.8, "electronic_permittivity": 4.73, "ionic_permittivity": 9.11, "refractive_index": 2.18, "principal_refractive_indices": [1.932, 2.288, 2.288], "birefringence": 0.355, "reflectance_below_the_gap": 0.137, "electronic_polarisability_Å3_per_formula_unit": 12.8, "static_permittivity_tensor": [[14.9, 0, 0], [0, 14.9, 0], [0, 0, 11.7]], "electronic_permittivity_tensor": [[5.23, 0, 0], [0, 5.23, 0], [0, 0, 3.73]], "born_charges_e": [{"site": "Zn", "mean": 2.86, "tensor": [[2.69, 0.2, 0], [-0.2, 2.69, 0], [0, 0, 3.22]]}, {"site": "Mn", "mean": 3.85, "tensor": [[4.59, 0, 0], [0, 4.59, 0], [0, 0, 2.35]]}, {"site": "Te", "mean": 5.05, "tensor": [[6.13, 0, 0], [0, 6.13, 0], [0, 0, 2.9]]}, {"site": "O", "mean": -1.96, "tensor": [[-2.26, -0.57, 0], [-0.78, -2.21, -0.62], [0.1, -0.6, -1.41]]}], "infrared_active_frequencies_cm-1": [128, 142, 150, 197, 247, 295, 343, 396, 504, 533, 570, 605, 625, 690], "permittivity_that_each_adds": [0.02, 2.2, 1.95, 0.02, 0.08, 0.01, 1.58, 0.02, 2.06, 0.6, 0.13, 0.07, 0.3, 0.07], "other_optical_frequencies_cm-1": [75, 144, 191, 198, 295, 325, 361, 381, 409, 410, 505, 524, 564, 592, 627, 630, 669, 683, 690, 723], "highest_polar_longitudinal_frequency_cm-1": 743}, "structure": {"cell": {"a": 4.981, "c": 8.979}, "sites": [["Zn", "2b", 0, 0, 0], ["Mn", "2c", "1/3", "2/3", 0.25], ["Te", "2d", "2/3", "1/3", 0.25], ["O", "12i", 0.0042, 0.3584, 0.1342]], "relaxed_in": "r²SCAN+U (U = 1.7 eV on Mn)", "starting_structure": "a calculated one from the Alexandria database"}, "ground_state": {"method": "r²SCAN+U", "program": "dft", "energy_above_hull_meV_per_atom": 0, "magnetic_order": "antiferromagnetic"}, "notes_on_the_results": {"notes": ["Of the 9.11 that the ions add to the mean permittivity, 2.20 comes from the vibration at 142 cm⁻¹ (kinetic energy 78% Zn and 15% O), 2.06 from that at 504 cm⁻¹ (79% O and 20% Mn) and 1.95 from that at 150 cm⁻¹ (81% Zn). The polar vibrations' mean frequency, weighted by what each adds and taken over inverse squares, is 202 cm⁻¹.", "The lowest optical vibration's kinetic energy is 47% Te, 32% O and 20% Mn, and the highest one's 74% O, 15% Mn and 10% Te.", "The structure's symmetry forbids piezoelectricity.", "For comparison, the crystal was relaxed again and calculated wholly in PBEsol, with a U of 3.9 eV on Mn. Its volume there is 0.1% larger. Its gap on the k-mesh is then 1.97 eV. That gives a mean electronic permittivity of 5.83 and a static one of 15.2, with the lowest vibration at 73 cm⁻¹. That relaxation, and any run in PBEsol with phonons or Berry phases, count in this record's times, but not in its values."]}, "run_times": {"this_property": ["r²SCAN+U finite-difference Γ-point phonons with their ground state (36 atoms, 54 k-points, spin-polarised): 10 min on 16 vCPUs (AMD EPYC).", "r²SCAN+U single point with Berry-phase polarisation, 28 runs (36 atoms, 96 k-points, spin-polarised): 24 to 85 s each on 16 vCPUs, summing to 31 min.", "HSE06 single point (36 atoms, 12 k-points, spin-polarised): 55 s on 16 vCPUs (AMD EPYC).", "HSE06 DFPT permittivity and Born charges with their ground state (36 atoms, 12 k-points, further k-points of its own for the field's response, spin-polarised): 11 min on 32 vCPUs (Intel Xeon).", "PBEsol+U single point (36 atoms, 24 k-points, spin-polarised): 20 s on 4 vCPUs (AMD EPYC 9R45).", "PBEsol+U single point (36 atoms, 90 k-points, spin-polarised): 27 s on 16 vCPUs (Intel Xeon).", "PBEsol+U relaxation (36 atoms, 24 k-points, spin-polarised, 6 steps): 38 s on 4 vCPUs (Intel Xeon 6975P-C).", "PBEsol+U single point with band energies, 3 runs (36 atoms, 90 k-points, spin-polarised): from 39 s (bands at 10 k-points) to 3.1 min (bands at 36 k-points) on 4 vCPUs (Intel Xeon), summing to 5.2 min.", "PBEsol+U DFPT Γ-point phonons, permittivity and Born charges with their ground state (36 atoms, 54 k-points, further k-points of its own for the field's response, spin-polarised): 6.4 min on 16 vCPUs (AMD EPYC).", "Together these used 20 vCPU-hours."]}}